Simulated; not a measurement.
{"subject": "SiGe with V on 3.12% of the Si sites (7.3×10²⁰ cm⁻³)", "series": ["Dopants on 3.12% of the Si sites of SiGe (7.3×10²⁰ cm⁻³)", "V on Si in SiGe"], "host": {"name": "SiGe", "space_group": "F-43m", "conventional_vectors_ang": {"a": [5.547, 0.0, 0.0], "b": [0.0, 5.547, 0.0], "c": [0.0, 0.0, 5.547]}, "about": "Its lattice was relaxed beforehand in our DFT code, with r²SCAN. It's an ordered model of an alloy whose real crystals are usually disordered.", "conduction_edge_at": "0.83 of the way from Γ to X", "valence_edge_at": "Γ"}, "cell": {"about": "One neutral dopant in a periodic cell with the undoped lattice, so the dopants form an ordered array, all of them substitutional, with no pairs, clusters or compensating defects. It doesn't show whether so much can be dissolved, or how much of it would be active in a real sample. In particular, one neutral dopant can't form a negative DX centre by taking another's electron.", "formula": "Ge32Si31V", "nearest_dopants_apart_ang": 11.1, "vectors_ang": [[11.094, 0.0, 0.0], [0.0, 11.094, 0.0], [0.0, 0.0, 11.094]]}, "structure": {"method": "r²SCAN in VASP 6.6.1 (our patched build), on a k-mesh of 3×3×3, through Γ, with our own optimiser. PBEsol first relaxed 6 starts with no symmetry in a cell of 64 atoms: the dopant on its site, with its neighbours moved out or in, with a bond broken in either of two ways, and shaken. r²SCAN then relaxed the lowest few there, each with the symmetry that it nearly had, and the best once more with no symmetry and a bond stretched. A form with less symmetry is taken only if it's lower by about 0.03 eV. In r²SCAN, a dopant whose valence differs from the replaced atom's began with a moment, and unless one is given lost it, or was lower without it. A hybrid's own relaxation, which wasn't run, might trap a carrier that this leaves free.", "site": "Si site, beside 4 Ge", "point_group": "-43m", "keeps_the_site's_symmetry": true, "dopant's_move_ang": 0.0, "bonds_ang": ["Ge 2.460", "Ge 2.460", "Ge 2.460", "Ge 2.460"], "the_replaced_atom's_bonds_ang": ["Ge 2.402", "Ge 2.402", "Ge 2.402", "Ge 2.402"], "atoms_near_the_dopant_ang": ["V 0.000 0.000 0.000", "Ge -1.420 -1.420 -1.420", "Ge -1.420 1.420 1.420", "Ge 1.420 -1.420 1.420", "Ge 1.420 1.420 -1.420", "Si -0.014 2.782 2.782", "Si 0.014 2.782 -2.782", "Si 0.014 -2.782 2.782", "Si -0.014 -2.782 -2.782", "Si 2.782 -0.014 2.782", "Si 2.782 0.014 -2.782", "Si 2.782 2.782 -0.014", "Si 2.782 -2.782 0.014", "Si -2.782 0.014 2.782", "Si -2.782 -0.014 -2.782", "Si -2.782 2.782 0.014", "Si -2.782 -2.782 -0.014"]}, "lattice_strain": {"method": "r²SCAN in VASP 6.6.1 (our patched build): the doped cell's stress, less the undoped cell's and corrected for the plane waves' cutoff and the forces left on its atoms, over the host's stiffness. This is the strain that would free the cell, to first order, averaged over the dopant's orientations. It includes the free carriers' own effect. The bands below are at the undoped lattice, and the gap's further change is the undoped host's under this strain, in r²SCAN.", "known_error": "Against measured lattices, for 17 dopants in Si, Ge, diamond, GaAs, GaSb and two oxides, the median error in the strain over the dopants' density was 0.25 Å³, or 9%, with every sign right, which passed our check. In those oxides, Nb's in SrTiO₃ was 1% too large, and Sn's in In₂O₃ 37% too small. It has no layered host.", "mean_linear_strain_percent": 0.155, "linear_strain_over_the_dopants'_density_ang3": 2.11, "gap's_further_change_eV": 0.007}, "bands": {"method": "Each method is a self-consistent run in VASP 6.6.1 (our patched build) on the structure above, with a Gaussian smearing of 0.08 eV and no spin–orbit coupling. Our own script unfolds its orbitals by projecting them on the host's Bloch states. A doped cell's band edge is where most of the weight of the host's edge state has gone, so the dopant's own states may lie in the gap beyond it. Where the dopant splits degenerate states, an edge or valley is the mean of those that fold onto one k-point of the cell. Changes are from the same cell with no dopant, and an edge's own shift is against the mean potential at the cores of the host's atoms beyond the dopant's neighbours. A share on an atom is that of the weight within all the atoms' spheres. Carriers count as free where over half of their orbital (or 35%, if that gives a whole number of them) lies on the host's few states nearest the edge, or nearly all on its nearest dozen, and the edge itself holds some. Two filled orbitals that share one such state evenly count as one. The plane waves reach 330 eV, with the PAW files Ge_GW, Si_GW and V_sv. The undoped host's Fermi surface for that many carriers comes from fine k-meshes of its primitive cell, in the same method, at 0 K, and gives the rigid bands' values. The unfolded band's shift and slope at 4 pairs of k-points then give the values with the dopant, and those with the same carriers in a uniform background in its place. Those points lie away from the array's Bragg planes, on HSE06's surface for the nearest of 0.5, 1, 2 or 3 carriers in the cell. An ordered array also slows an orbital just by mixing in the host's states that it folds nearby, as a random alloy wouldn't. So the slope is divided by that which the same mixture of up to 14 of the nearest would have in the rigid bands. The Fermi level and the edges keep the array's repulsion between those states, except among nearly level ones, whose mean is taken. The optical mass is ne²/ε₀ωp², with ωp unscreened, so a measured plasma edge lies lower by about √ε∞. It has no enhancement by phonons. None of these functionals has the carriers' dynamical screening, which narrows a real doped crystal's gap, and only the hybrid has part of their exchange. The array folds host states near the valence edge onto each other, and the dopant's self-consistent potential mixes them. The scattering potential is the root-mean-square matrix element between those that first become nearly level, about 0.34 eV from the edge and 0.57 Å⁻¹ apart, times the cell's volume. Where a second band is nearly level at the same wavevector, the mean includes the element with it too, which may be zero by symmetry. In the Born approximation the rate of scattering between them goes as its square. It isn't a mobility, and says nothing of scattering between other states. It's left out where the dopant mixes them strongly with further levels. Levels are from the doped cell's valence edge, and their ranges are over the k-points that were run. The dopant's own are the states with over a quarter of their weight on it, within the energies that were looked at.", "known_error": "The masses missed our check against measured plasma energies: for 10 pairs of host and dopant, HSE06's median error was 32%, and the meta-GGAs' 19 to 34%. In HSE06, Mo in In₂O₃ got no mass, and counts as a miss. P in Ge was within 1%, Sn in In₂O₃ about 10% too light, C in GaAs 45% too heavy, and Nb in SrTiO₃ 65% too light. Two labs' masses for Al in ZnO themselves differ by a factor of 1.8. The rise of the absorption edge, or of the Fermi level over the valence edge, missed our check: for 10 donors in oxides and GaN, HSE06's was always above the measured one, by a median of 0.24 eV, or 82%, and the meta-GGAs' by 0.23 to 0.29 eV. It had the right order in 39 of the 41 pairs of one lab's samples that differ by over 0.05 eV. The gap's narrowing by carriers missed our check: for Si in β-Ga₂O₃ and Zn in GaAs, HSE06 gave only about 12% of that inferred from measurements, and the meta-GGAs about 5%. In our tests on F in ZnO and Al in Si, a cutoff of 620 eV with finer grids moved the meta-GGAs' change of gap, Fermi level and mass by at most 1%. For Al in 54 atoms of Si, a finer k-mesh moved HSE06's by 3%, 1% and under 1%. The array's shape matters. For 147 dopants in two shapes of cell, scaled to one concentration, r²SCAN's change of gap differed by a median of 0.012 eV (28% of it), and for one in ten by over 0.04 eV, or more than its own size. Between two shapes of cell, for 120 donors and acceptors in r²SCAN, the dopant's effect on the Fermi level differed by a median of 0.006 eV (2% of its depth), and for one in ten by over 0.04 eV (9%). Its effect on the mass differed by under 4% of the mass for nine in ten. ", "HSE06, a screened hybrid": {"k_mesh": "2×2×2, shifted off Γ", "spin": "It was started with a moment, and the array's moments are all parallel. An edge's level is the two spins' mean.", "outcome": "Each dopant gives 1 free hole to the host's valence band, or 7.3×10²⁰ cm⁻³.", "moment_bohr_magnetons": {"in_the_dopant's_sphere": 2.29, "in_its_neighbours'": -0.08}, "undoped_gap_eV": 1.091, "gap_change_eV": 0.067, "conduction_edge": {"shift_eV": 0.038, "weight_kept_percent": 84, "on_the_dopant_percent": 8.9, "split_in_the_majority_spin_between": [{"shift_eV": 0.023, "weight_percent": 81}, {"shift_eV": 0.531, "weight_percent": 9}], "minority_spin_over_majority_eV": 0.016}, "valence_edge": {"shift_eV": -0.028, "weight_kept_percent": 89, "on_the_dopant_percent": 9.2, "minority_spin_over_majority_eV": 0.217}, "next_valleys": [{"band": "conduction", "at": "L", "from_the_edge_when_undoped_eV": 0.427, "change_eV": 0.017}], "free_holes": {"with_the_dopant": {"fermi_level_below_the_valence_edge_eV": 0.184, "fermi_level_below_the_conduction_edge_eV": 1.342, "optical_mass_in_electron_masses": 0.43, "unscreened_plasma_energy_eV": 1.53}, "undoped_in_a_uniform_background": {"gap_change_eV": -0.006, "fermi_level_below_the_valence_edge_eV": 0.295, "optical_mass_in_electron_masses": 0.316, "unscreened_plasma_energy_eV": 1.79}, "undoped_with_rigid_bands": {"fermi_level_below_the_valence_edge_eV": 0.291, "optical_mass_in_electron_masses": 0.318, "unscreened_plasma_energy_eV": 1.78, "states_at_the_fermi_level_per_eV_cm3": 4e+21}}, "band_at_the_fermi_surface": {"slope_over_the_undoped_band's": 0.8, "at_each_pair_of_k_points": [0.82, 0.81, 0.8, 0.8], "with_only_the_seven_nearest_put_down_to_the_array": 0.78, "with_the_array's_own_slowing": 0.75, "weight_kept_percent": 81, "on_the_dopant_percent": 10.0, "mostly_in_its_shell": "d", "on_the_replaced_atom_when_undoped_percent": 1.3}, "scattering_potential_for_holes_eV_ang3": 78.0, "dopant's_own_levels": [{"shell": "d", "lies": "in the valence band", "spin": "majority", "filled_percent": 100, "on_the_dopant_percent": 30}, {"shell": "d", "lies": "in the conduction band", "spin": "majority", "filled_percent": 0, "on_the_dopant_percent": 55}, {"shell": "d", "lies": "in the conduction band", "spin": "majority", "filled_percent": 0, "on_the_dopant_percent": 42}], "energies_looked_at_eV": [-1.3, 3.5]}, "r²SCAN, a meta-GGA": {"k_mesh": "6×6×6, shifted off Γ", "spin": "It was started with a moment, and the array's moments are all parallel. An edge's level is the two spins' mean.", "outcome": "Each dopant gives 1 free hole to the host's valence band, or 7.3×10²⁰ cm⁻³.", "moment_bohr_magnetons": {"cell": 2.49, "in_the_dopant's_sphere": 2.11, "in_its_neighbours'": -0.13}, "undoped_gap_eV": 0.774, "gap_change_eV": 0.117, "conduction_edge": {"shift_eV": 0.048, "weight_kept_percent": 82, "on_the_dopant_percent": 11.0, "split_in_the_majority_spin_between": [{"shift_eV": 0.036, "weight_percent": 78}, {"shift_eV": 0.485, "weight_percent": 10}], "minority_spin_over_majority_eV": 0.009}, "valence_edge": {"shift_eV": -0.07, "weight_kept_percent": 87, "on_the_dopant_percent": 11.0, "minority_spin_over_majority_eV": 0.136}, "next_valleys": [{"band": "conduction", "at": "L", "from_the_edge_when_undoped_eV": 0.421, "change_eV": 0.011}], "free_holes": {"undoped_in_a_uniform_background": {"gap_change_eV": 0.016, "fermi_level_below_the_valence_edge_eV": 0.295, "optical_mass_in_electron_masses": 0.313, "unscreened_plasma_energy_eV": 1.8}, "undoped_with_rigid_bands": {"fermi_level_below_the_valence_edge_eV": 0.296, "optical_mass_in_electron_masses": 0.312, "unscreened_plasma_energy_eV": 1.8, "states_at_the_fermi_level_per_eV_cm3": 4e+21}, "rigid_bands'_change_with_spin_orbit_coupling": {"fermi_level's_depth_eV": 0.055, "optical_mass_percent": 9}}, "dopant's_own_levels": [{"shell": "d", "lies": "in the valence band", "spin": "majority", "mean_eV": -0.47, "range_eV": [-1.21, -0.17], "filled_percent": 99, "on_the_dopant_percent": 59}, {"shell": "d", "lies": "in the conduction band", "spin": "majority", "mean_eV": 1.27, "range_eV": [0.93, 1.64], "filled_percent": 0, "on_the_dopant_percent": 48}, {"shell": "d", "lies": "in the conduction band", "spin": "minority", "mean_eV": 2.4, "range_eV": [1.57, 3.24], "filled_percent": 0, "on_the_dopant_percent": 36}], "energies_looked_at_eV": [-1.2, 3.1], "notes": ["We couldn't follow the unfolded band at the sampled k-points, where the dopant mixes strongly with it or another band crosses it, so it's given no Fermi level or mass."]}, "TASK, a meta-GGA made for band gaps": {"k_mesh": "6×6×6, shifted off Γ", "spin": "It was started with a moment, and the array's moments are all parallel. An edge's level is the two spins' mean.", "outcome": "Each dopant gives 1 free hole to the host's valence band, or 7.3×10²⁰ cm⁻³.", "moment_bohr_magnetons": {"cell": 2.75, "in_the_dopant's_sphere": 2.45, "in_its_neighbours'": -0.21}, "undoped_gap_eV": 1.105, "gap_change_eV": 0.102, "conduction_edge": {"shift_eV": 0.044, "weight_kept_percent": 72, "on_the_dopant_percent": 17.0, "split_in_the_majority_spin_between": [{"shift_eV": -0.041, "weight_percent": 49}, {"shift_eV": 0.159, "weight_percent": 22}, {"shift_eV": 0.337, "weight_percent": 21}], "minority_spin_over_majority_eV": 0.045}, "valence_edge": {"shift_eV": -0.058, "weight_kept_percent": 86, "on_the_dopant_percent": 10.0, "minority_spin_over_majority_eV": 0.227}, "next_valleys": [{"band": "conduction", "at": "L", "from_the_edge_when_undoped_eV": 0.541, "change_eV": -0.002}], "free_holes": {"undoped_in_a_uniform_background": {"gap_change_eV": 0.018, "fermi_level_below_the_valence_edge_eV": 0.329, "optical_mass_in_electron_masses": 0.289, "unscreened_plasma_energy_eV": 1.87}, "undoped_with_rigid_bands": {"fermi_level_below_the_valence_edge_eV": 0.329, "optical_mass_in_electron_masses": 0.289, "unscreened_plasma_energy_eV": 1.87, "states_at_the_fermi_level_per_eV_cm3": 3.6e+21}}, "dopant's_own_levels": [{"shell": "d", "lies": "in the valence band", "spin": "majority", "mean_eV": -0.45, "range_eV": [-0.76, -0.22], "filled_percent": 99, "on_the_dopant_percent": 66}, {"shell": "d", "lies": "in the conduction band", "spin": "majority", "mean_eV": 1.34, "range_eV": [1.06, 1.73], "filled_percent": 0, "on_the_dopant_percent": 54}], "energies_looked_at_eV": [-1.3, 3.4], "notes": ["We couldn't follow the unfolded band at the sampled k-points, where the dopant mixes strongly with it or another band crosses it, so it's given no Fermi level or mass."]}, "LAK, a meta-GGA made for gaps and bonding": {"k_mesh": "6×6×6, shifted off Γ", "spin": "It was started with a moment, and the array's moments are all parallel. An edge's level is the two spins' mean.", "outcome": "Each dopant gives 1 free hole to the host's valence band, or 7.3×10²⁰ cm⁻³.", "moment_bohr_magnetons": {"cell": 2.66, "in_the_dopant's_sphere": 2.17, "in_its_neighbours'": -0.12}, "undoped_gap_eV": 1.112, "gap_change_eV": 0.083, "conduction_edge": {"shift_eV": 0.039, "weight_kept_percent": 80, "on_the_dopant_percent": 14.0, "split_in_the_majority_spin_between": [{"shift_eV": 0.016, "weight_percent": 71}, {"shift_eV": 0.172, "weight_percent": 8}, {"shift_eV": 0.423, "weight_percent": 13}], "minority_spin_over_majority_eV": 0.014}, "valence_edge": {"shift_eV": -0.044, "weight_kept_percent": 89, "on_the_dopant_percent": 12.0, "minority_spin_over_majority_eV": 0.145}, "next_valleys": [{"band": "conduction", "at": "L", "from_the_edge_when_undoped_eV": 0.451, "change_eV": 0.008}], "free_holes": {"with_the_dopant": {"fermi_level_below_the_valence_edge_eV": 0.178, "fermi_level_below_the_conduction_edge_eV": 1.372, "optical_mass_in_electron_masses": 0.476, "unscreened_plasma_energy_eV": 1.46}, "undoped_in_a_uniform_background": {"gap_change_eV": 0.015, "fermi_level_below_the_valence_edge_eV": 0.289, "optical_mass_in_electron_masses": 0.33, "unscreened_plasma_energy_eV": 1.75}, "undoped_with_rigid_bands": {"fermi_level_below_the_valence_edge_eV": 0.289, "optical_mass_in_electron_masses": 0.329, "unscreened_plasma_energy_eV": 1.75, "states_at_the_fermi_level_per_eV_cm3": 4.1e+21}}, "band_at_the_fermi_surface": {"slope_over_the_undoped_band's": 0.73, "at_each_pair_of_k_points": [0.72, 0.72, 0.73, 0.73], "with_only_the_seven_nearest_put_down_to_the_array": 0.7, "with_the_array's_own_slowing": 0.67, "weight_kept_percent": 72, "on_the_dopant_percent": 18.0, "mostly_in_its_shell": "d", "on_the_replaced_atom_when_undoped_percent": 1.3}, "dopant's_own_levels": [{"shell": "d", "lies": "in the valence band", "spin": "majority", "mean_eV": -0.58, "range_eV": [-1.18, -0.33], "filled_percent": 100, "on_the_dopant_percent": 56}, {"shell": "d", "lies": "in the conduction band", "spin": "majority", "mean_eV": 1.48, "range_eV": [1.2, 1.88], "filled_percent": 0, "on_the_dopant_percent": 51}, {"shell": "d", "lies": "in the conduction band", "spin": "minority", "mean_eV": 2.59, "range_eV": [1.83, 3.48], "filled_percent": 0, "on_the_dopant_percent": 36}], "energies_looked_at_eV": [-1.2, 3.4], "notes": ["The mass with the dopant is rough, and may change much with the cell, since the band keeps only 69% of its weight at the sampled k-points."]}}, "run_times": ["PBEsol relaxation of a doped cell in VASP, 6 runs (64 atoms): 667 to 1,086 s each on 8 vCPUs (AMD EPYC).", "r²SCAN relaxation of a doped cell in VASP, 2 runs (64 atoms): 669 to 724 s each on 16 vCPUs (AMD EPYC, Intel Xeon).", "r²SCAN relaxation of a doped cell in VASP (64 atoms): 1,257 s on 32 vCPUs (AMD EPYC).", "r²SCAN stress of the doped cell in VASP (64 atoms): 1,241 s on 16 vCPUs (AMD EPYC).", "r²SCAN stress of the undoped cell in VASP (64 atoms): 574 s on 16 vCPUs (AMD EPYC).", "r²SCAN bands of the doped cell in VASP (64 atoms): 620 s on 32 vCPUs (Intel Xeon).", "r²SCAN bands of the undoped cell in VASP (64 atoms): 598 s on 16 vCPUs (AMD EPYC).", "r²SCAN bands of the undoped cell with carriers in a uniform background in VASP (64 atoms): 486 s on 16 vCPUs (AMD EPYC).", "TASK bands of the doped cell in VASP (64 atoms): 852 s on 32 vCPUs (AMD EPYC).", "TASK bands of the undoped cell in VASP (64 atoms): 476 s on 16 vCPUs (AMD EPYC).", "TASK bands of the undoped cell with carriers in a uniform background in VASP (64 atoms): 584 s on 16 vCPUs (AMD EPYC).", "LAK bands of the doped cell in VASP (64 atoms): 729 s on 32 vCPUs (AMD EPYC).", "LAK bands of the undoped cell in VASP (64 atoms): 496 s on 16 vCPUs (AMD EPYC).", "LAK bands of the undoped cell with carriers in a uniform background in VASP (64 atoms): 625 s on 16 vCPUs (AMD EPYC).", "HSE06 bands of the doped cell in VASP (64 atoms): 2,345 s on 32 vCPUs (AMD EPYC).", "HSE06 bands of the undoped cell in VASP (64 atoms): 1,135 s on 32 vCPUs (AMD EPYC).", "HSE06 bands of the undoped cell with carriers in a uniform background in VASP (64 atoms): 1,037 s on 32 vCPUs (AMD EPYC)."]}